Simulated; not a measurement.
{"defect": "interstitial H", "place": "5.1 Å into the GaN from interface 2, the N face, (000-1), of GaN under HfO₂", "stack": "HfO₂ on GaN(0001)", "series": ["interstitial H in a stack of HfO₂ on GaN(0001), by its depth at interface 1, the Ga face, (0001), of GaN under HfO₂", "interstitial H in a stack of HfO₂ on GaN(0001), by its depth at interface 2, the N face, (000-1), of GaN under HfO₂"], "model": "The clean cell has 263 atoms and is 11.5 × 11.5 Å in the plane. It repeats 13 Å of GaN and 10 Å of amorphous HfO₂, with no vacuum. The cell is a periodic stack of 13 Å of GaN(0001), at its own r²SCAN lattice in the plane, and 10 Å of amorphous HfO₂, of about 9.7 g/cm³. The channel's two faces have 14 Ga–O, 12 N–Hf, 3 N–H and 1 Ga–H bonds. The film has just enough oxygen to close every shell. The learned potentials NEP89 and PET-MAD melted the film and cooled it over about 110 ps, with restraints that kept the faces' chosen bonds, the layers and a small dipole, and kept it from crystallising. It was chosen from several such quenches for a clean gap and a weak field in the channel, in r²SCAN. r²SCAN made and undid 12 defects in it, to let it settle, and relaxed its atoms and its period. A real interface has many local structures, and this is only one model.", "method": "Plane-wave PAW DFT in our DFT code, with waves that fade out about a cutoff of 510 eV and end at 561, the one k-point (¼, ¼, ¼) and 0.01 eV of Gaussian smearing. The meta-GGA r²SCAN and the screened hybrid HSE06 each relaxed all the atoms, at a fixed lattice. The learned potential PET-MAD, which knows no charge, relaxed 70 starts near this site and proposed 32 forms. Rough neutral single points, and then the relaxed states' orbitals, suggested which charges could be stable with the Fermi level between about -0.3 and 3.5 eV on HSE06's scale below. No charge past ±4 was tried, nor past ±2 in a cell that differs from the clean one only by an O atom or an added H. r²SCAN relaxed the likeliest forms, and some that were built by rule, with the charge +1, 0 or −1. In each charge that it held, it also relaxed any new form among the lowest two that another learned potential found from those forms and 32 or more distortions. That search had two rounds, whose starts and forms are counted together, repeats included. The second had more and other distortions, and handed up to twice as many forms to r²SCAN. HSE06 relaxed the lowest of them and further starts, with the charge +1, 0 or −1. Each charge's lowest state was then solved again, in every functional, with a free spin and a search for lower electronic states. A charge counts only if it stays at the defect. Its periodic images are removed by this study's own solution of Komsa and Pasquarello's model, with a Gaussian charge and a fitted dipole between layers of calculated permittivity, lined up at the far atoms. As a check, HSE06 relaxed each state again in a cell of twice the area, without that search. A layer's band edges are calculated apart, in the same functional on a k-mesh, and lined up by the potential at its inner atoms. They are the bulk material's, and lack a thin layer's confinement, though a monolayer's are those of the lone sheet. A crystal's have r²SCAN's shift from spin–orbit coupling, which nothing else has, and a glass's lie in the tails of its bands. No energy has vibrations or temperature.", "known_errors": "Against 10 measured levels of dangling bonds at Si and SiC under SiO₂, HSE06 was 0.58 eV off on average (28% of the gap). That failed our check, as it did no better between like cases than predicting no change. On Si its +1/0 levels were on average 0.31 eV too low (28%), and its 0/−1 levels 0.13 eV too high (12%). On SiC those of a C adatom over a second-layer C, which may not be the measured centre, were 2.01 eV too high (62%). On the hollow site, which was tried afterwards, its +1/0 level was 0.43 eV too low (13%), and its 0/−1 level 0.92 eV too high (28%). Against 46 measured levels of main-group defects in bulk crystals, placed in the middle of such stacks' channels, HSE06 gave a value for 43, and was 0.13 eV off on average (7% of the gap). That missed our marks, but beat predicting no change between like cases. Against 24 measured levels of transition metals placed likewise, HSE06 was 0.18 eV off on average (13% of the gap). That passed our check. Against 9 measured levels in insulators, which are less surely assigned, HSE06 gave a value for 7, and was 0.54 eV off on average (8% of the insulator's calculated gap), mostly too low. That missed our marks, but beat predicting no change between like cases. Against 36 measured valence offsets at insulators, HSE06 was 0.73 eV off on average (36% of their size), mostly too low. That missed our marks, but beat predicting no change between like cases. HSE06's isotropic hyperfine couplings were a median of 22% from 9 measured ones. That missed our marks, but beat predicting no change between like cases. This stack's HSE06 barrier for holes from GaN into amorphous HfO₂, at its (0001) face, is 0.45 eV (75%) over the median of 5 laboratories' measurements, which span 1.1 eV. This stack's HSE06 barrier for holes from GaN into amorphous HfO₂, at its (000-1) face, is 0.71 eV (51%) under one laboratory's measurement. A 4×4 k-mesh moved r²SCAN's formation energies of seven defects by up to 0.03 eV (about 1%) in a stack on Si that is 12 Å wide, and a Si vacancy's by 0.18 eV (about 5%) in one of 11 Å. The search for forms had one round unless the method says two, and it can miss a lower one, above all in a glass. After one round, a harder search put some charge over 0.1 eV lower in r²SCAN in 18 of 70 random defects, by 0.55 eV on average (19% of those formation energies) and up to 1.3. After two, a third round did so in 8 of 50 others, by 0.47 eV on average (23% of those formation energies) and up to 1.0. A state with fewer than two unpaired electrons had our DFT code's light search for lower electronic states, and its standard one lowered none of 180 such states. In 139 defects, VASP's r²SCAN levels on the same structures differed by 0.02 eV on average (0.8% of the first layer's HSE06 gap).", "notes": ["At a level outside the gap of GaN, one of the two charges would in time give its carrier to those bands. It stays at the defect here, since this thin cell's gap is wider or its own atoms hold it."], "conventions": "Edges, levels and orbitals count from each functional's own valence edge of GaN, where that layer comes nearest to the defect. A formation energy has the Fermi level there, and exchanges atoms with H₂ molecules. Atoms keep their numbers in the clean stack. The near atoms' places count from the defect's centre, with z across the layers. Each is at its periodic image nearest that, so a bond may cross the cell's edge. An IAO charge is an atom's charge in our DFT code's intrinsic atomic orbitals. A distortion includes any shift of whole layers against each other, which so small a cell can exaggerate.", "band_edges_eV": {"HSE06": {"GaN": {"valence": 0.0, "conduction": 3.21}, "amorphous HfO₂": {"valence": -0.63, "conduction": 4.92}}, "HISS": {"GaN": {"valence": 0.0, "conduction": 4.06}, "amorphous HfO₂": {"valence": -0.78, "conduction": 5.58}}, "TASK": {"GaN": {"valence": 0.0, "conduction": 3.11}, "amorphous HfO₂": {"valence": -0.5, "conduction": 4.82}}, "r²SCAN": {"GaN": {"valence": 0.0, "conduction": 2.36}, "amorphous HfO₂": {"valence": -0.43, "conduction": 4.01}}, "G₀W₀ from HSE06, in the bulk crystal, on HSE06's scale, with no like correction to the defect's levels": {"known_error": "G₀W₀'s edges aren't shown to be better than the hybrids'. It has no vertex terms or vibrations, its gap of Si is 1.41 eV, or 26% over the 1.12 measured at room temperature, and a start from r²SCAN made seven crystals' gaps 6 to 15% narrower.", "GaN": {"valence": -0.8, "conduction": 3.11}}}, "lowest held charges as the Fermi level rises through the gap of GaN": {"HSE06": ["+1", "−1"], "HISS": ["+1", "−1"], "TASK": ["+1", "−1"], "r²SCAN": ["+1"]}, "charge_transition_levels": [{"charges": "+1/0", "eV": {"HSE06": 4.26, "HISS": 4.9, "TASK": 3.87, "r²SCAN": 3.55}, "against GaN": {"over the conduction edge": ["HSE06", "HISS", "TASK", "r²SCAN"]}, "in_HSE06": {"both_charges_can_be_the_lowest": false, "mass_weighted_distortion_angstrom_root_u": 12.0, "note": "The two charges differ in their bonds, so the distortion and any relaxation energy include that rebonding, which may have a barrier.", "from the edges of GaN, eV": {"over_valence": 4.26, "under_conduction": -1.05}, "from the edges of amorphous HfO₂, eV": {"over_valence": 4.89, "under_conduction": 0.66}, "at the fixed atoms of charge 0": {"vertical_level_eV": 0.0, "relaxation_energy_eV": 4.27}, "eV in a cell of twice the area": 4.22}}, {"charges": "+1/−1", "eV": {"HSE06": 3.04, "HISS": 3.57, "TASK": 2.56, "r²SCAN": 2.42}, "against GaN": {"in the gap": ["HSE06", "HISS", "TASK"], "over the conduction edge": ["r²SCAN"]}, "in_HSE06": {"both_charges_can_be_the_lowest": true, "mass_weighted_distortion_angstrom_root_u": 12.2, "note": "The two charges differ in their bonds, so the distortion and any relaxation energy include that rebonding, which may have a barrier.", "from the edges of GaN, eV": {"over_valence": 3.04, "under_conduction": 0.17}, "from the edges of amorphous HfO₂, eV": {"over_valence": 3.67, "under_conduction": 1.88}, "eV in a cell of twice the area": 3.02}}, {"charges": "0/−1", "eV": {"HSE06": 1.82, "HISS": 2.25, "TASK": 1.25, "r²SCAN": 1.29}, "against GaN": {"in the gap": ["HSE06", "HISS", "TASK", "r²SCAN"]}, "in_HSE06": {"both_charges_can_be_the_lowest": false, "mass_weighted_distortion_angstrom_root_u": 2.6, "from the edges of GaN, eV": {"over_valence": 1.82, "under_conduction": 1.39}, "from the edges of amorphous HfO₂, eV": {"over_valence": 2.45, "under_conduction": 3.1}, "at the fixed atoms of charge 0": {"vertical_level_eV": 2.94, "relaxation_energy_eV": 1.12}, "at the fixed atoms of charge −1": {"vertical_level_eV": 0.93, "relaxation_energy_eV": 0.89}, "eV in a cell of twice the area": 1.83}}], "U = E(q+1) + E(q−1) − 2E(q), in eV, by q": {"0": {"HSE06": -2.44, "HISS": -2.65, "TASK": -2.62, "r²SCAN": -2.25}}, "charge_states": [{"charge": "+1", "formation_energy_eV": {"HSE06": -1.28, "HISS": -1.77, "r²SCAN": -0.66}, "in_HSE06": {"net_spin_moment_mu_B": 0, "atoms": [{"atom": "H264", "bonds_angstrom": {"N73": 1.008}, "iao_charge": 0.26}, {"atom": "N13", "bonds_angstrom": {"Ga29": 1.936, "Ga18": 1.957, "Ga28": 1.97, "Ga58": 2.04}, "bond_angles_degrees": [82.8, 84.4, 85.8, 112.6, 116.0, 128.5], "iao_charge": -0.91, "iao_charge_in_the_clean_stack": -0.91}, {"atom": "Hf230", "bonds_angstrom": {"O249": 1.995, "O205": 2.008, "O225": 2.048, "O169": 2.06, "N10": 2.374}, "iao_charge": 1.55, "iao_charge_in_the_clean_stack": 1.57}, {"atom": "Ga58", "bonds_angstrom": {"N43": 1.901, "N44": 1.916, "N33": 1.924, "N13": 2.04}, "bond_angles_degrees": [94.2, 94.4, 96.2, 115.8, 117.9, 124.1], "iao_charge": 0.83, "iao_charge_in_the_clean_stack": 0.85}, {"atom": "N73", "bonds_angstrom": {"H264": 1.008, "Ga88": 1.947, "Ga78": 1.948, "Ga89": 1.949}, "bond_angles_degrees": [100.8, 105.3, 105.3, 114.2, 114.5, 114.8], "iao_charge": -0.8, "iao_charge_in_the_clean_stack": -0.85}, {"atom": "Hf184", "bonds_angstrom": {"O202": 2.007, "O197": 2.104, "O234": 2.122, "O218": 2.125, "O253": 2.222, "O176": 2.254, "O235": 2.456}, "iao_charge": 1.54, "iao_charge_in_the_clean_stack": 1.55}, {"atom": "O233", "bonds_angstrom": {"Hf250": 2.059, "Hf196": 2.087, "Hf214": 2.333}, "bond_angles_degrees": [101.9, 103.6, 153.4], "iao_charge": -0.78, "iao_charge_in_the_clean_stack": -0.82}, {"atom": "Hf226", "bonds_angstrom": {"O244": 2.069, "O243": 2.155, "O197": 2.181, "O182": 2.193, "O231": 2.211, "O253": 2.228, "O206": 2.38, "O262": 2.771}, "iao_charge": 1.63, "iao_charge_in_the_clean_stack": 1.64}], "new_bonds_angstrom": {"N13–Ga58": 2.04, "N73–H264": 1.01}, "broken_bonds_angstrom": {"N13–Hf230": 2.93, "Ga58–N73": 3.04, "Hf184–O233": 2.97, "Hf226–O233": 3.39}, "largest_move_of_a_host_atom_angstrom": {"within 5 Å": 0.84, "beyond": 0.65}, "included_correction_for_periodic_images_eV": 0.04, "near_atoms_angstrom": {"H264": [1.84, 0.53, 0.3], "Ga55": [-0.42, -1.76, -0.9], "Ga56": [-1.3, 1.3, -0.87], "N70": [-0.41, -1.77, 1.06], "N71": [-1.3, 1.3, 1.08], "N73": [1.78, 0.53, 1.3], "N40": [-1.74, -0.47, -1.55], "Ga85": [-1.74, -0.49, 1.69], "N44": [0.4, 1.86, -1.59], "Ga58": [1.71, 0.48, -1.74], "N43": [1.33, -1.37, -1.59], "Ga88": [1.33, -1.31, 1.78], "Ga89": [0.43, 1.85, 1.75], "Ga52": [-3.52, -0.96, -0.91], "Ga46": [2.66, -2.54, -0.84], "N67": [-3.51, -0.99, 1.04], "N61": [2.66, -2.53, 1.09], "N33": [3.54, 1.04, -1.54], "Ga29": [0.44, 1.93, -3.59], "Ga78": [3.6, 1.06, 1.77], "Ga28": [1.39, -1.46, -3.63], "N13": [1.71, 0.48, -3.78], "N10": [-0.42, -1.67, -4.27], "Ga18": [3.56, 1.06, -3.54], "Hf230": [0.08, -0.24, -6.1], "O249": [1.77, -1.28, -6.3], "O169": [-1.86, -0.82, -6.47], "O225": [0.28, 1.72, -6.64], "Hf250": [3.75, -0.8, -6.11], "O205": [0.26, -0.47, -8.09], "O243": [-4.22, -1.77, -6.92], "O231": [4.61, -2.64, -6.55], "Hf196": [1.81, -1.84, -8.46], "O233": [3.64, -0.89, -8.16], "O244": [-3.95, -4.21, -6.94], "O206": [4.66, -4.93, -7.31], "Hf226": [-5.36, -3.2, -8.06], "Hf214": [5.46, 0.4, -8.86], "O182": [-3.57, -3.28, -9.33], "O202": [2.65, -2.92, -10.05], "O253": [-5.43, -1.51, -9.51], "O234": [4.21, 0.0, -10.44], "O235": [3.61, -0.91, 10.8], "O262": [-5.26, 5.67, -8.84], "Hf184": [4.33, -2.09, -10.79], "O197": [5.31, -3.78, -10.01], "O176": [4.03, -3.5, 10.85], "O218": [-5.32, -1.83, 11.09]}}, "change of HSE06's formation energy in a cell of twice the area, eV": 0.04, "higher_forms_without_the_electronic_search": {"r²SCAN": [{"eV_higher": 0.26, "net_spin_moment_mu_B": 0, "new_bonds_angstrom": {"N74–H264": 1.01}, "broken_bonds_angstrom": {"Ga59–N74": 3.03}}, {"eV_higher": 0.37, "net_spin_moment_mu_B": 0, "new_bonds_angstrom": {"N3–Ga48": 2.22, "N63–H264": 1.01}, "broken_bonds_angstrom": {"Ga48–N63": 3.02, "Hf226–O233": 3.25}}, {"eV_higher": 0.73, "net_spin_moment_mu_B": 0, "new_bonds_angstrom": {"N64–H264": 1.03}}, {"eV_higher": 0.76, "net_spin_moment_mu_B": 0, "new_bonds_angstrom": {"N70–H264": 1.03}}]}}, {"charge": "0", "formation_energy_eV": {"HSE06": 2.99, "HISS": 3.13, "r²SCAN": 2.88}, "in_HSE06": {"net_spin_moment_mu_B": 1, "atoms": [{"atom": "H264", "bonds_angstrom": {}, "iao_charge": 0.05}], "largest_move_of_a_host_atom_angstrom": {"within 5 Å": 0.04, "beyond": 0.02}, "hirshfeld_spins": {"H264": 0.35, "N70": 0.07, "N73": 0.07, "N71": 0.06}, "hyperfine_couplings_MHz": [{"atom": "H264", "isotope": "H-1", "isotropic": 1171.5, "principal_values": [1170.6, 1170.8, 1173.1]}, {"atom": "Ga55", "isotope": "Ga-69", "isotropic": -88.9, "principal_values": [-93.1, -92.7, -80.8]}, {"atom": "N70", "isotope": "N-14", "isotropic": 17.2, "principal_values": [13.5, 13.5, 24.4]}, {"atom": "N73", "isotope": "N-14", "isotropic": 16.8, "principal_values": [13.3, 13.3, 23.9]}], "localised_orbitals": [{"eV": 0.18, "spin": "up", "filling": 1.0, "share_on_the_near_atoms": 0.73, "largest_shares": {"H264": 0.32, "N70": 0.08, "N73": 0.08, "N71": 0.07}}, {"eV": 2.78, "spin": "down", "filling": 0.0, "share_on_the_near_atoms": 0.79, "largest_shares": {"H264": 0.43}}], "included_correction_for_periodic_images_eV": 0.0, "near_atoms_angstrom": {"H264": [0.0, 0.0, 0.0], "Ga55": [-0.43, -1.75, -0.91], "Ga58": [1.74, 0.5, -0.91], "Ga56": [-1.31, 1.28, -0.89], "N70": [-0.44, -1.79, 1.08], "N73": [1.77, 0.52, 1.08], "N71": [-1.34, 1.31, 1.08], "N40": [-1.78, -0.49, -1.59], "N44": [0.45, 1.82, -1.56], "N43": [1.36, -1.31, -1.55], "Ga85": [-1.77, -0.5, 1.69], "Ga88": [1.33, -1.26, 1.73], "Ga89": [0.45, 1.81, 1.7], "Ga46": [2.65, -2.56, -0.86], "Ga52": [-3.55, -0.96, -0.93], "N67": [-3.53, -0.99, 1.03], "N61": [2.64, -2.54, 1.09]}}, "change of HSE06's formation energy in a cell of twice the area, eV": 0.0}, {"charge": "−1", "formation_energy_eV": {"HSE06": 4.81, "HISS": 5.37, "r²SCAN": 4.18}, "in_HSE06": {"net_spin_moment_mu_B": 0, "atoms": [{"atom": "H264", "bonds_angstrom": {"Ga55": 1.813, "Ga58": 1.815, "Ga56": 1.838}, "bond_angles_degrees": [108.1, 108.2, 108.9], "iao_charge": -0.24}], "new_bonds_angstrom": {"Ga55–H264": 1.81, "Ga56–H264": 1.84, "Ga58–H264": 1.81}, "largest_move_of_a_host_atom_angstrom": {"within 5 Å": 0.13, "beyond": 0.08}, "localised_orbitals": [{"eV": 1.23, "spin": "both", "filling": 1.0, "share_on_the_near_atoms": 0.8, "largest_shares": {"H264": 0.34, "N40": 0.08, "N43": 0.07, "N44": 0.07}}], "included_correction_for_periodic_images_eV": 0.08, "near_atoms_angstrom": {"H264": [0.0, 0.0, -0.24], "Ga58": [1.63, 0.47, -0.88], "Ga55": [-0.41, -1.65, -0.88], "Ga56": [-1.24, 1.21, -0.87], "N70": [-0.44, -1.82, 1.12], "N73": [1.8, 0.53, 1.12], "N71": [-1.35, 1.32, 1.12], "Ga85": [-1.75, -0.49, 1.68], "Ga88": [1.32, -1.25, 1.72], "Ga89": [0.44, 1.79, 1.69], "N44": [0.45, 1.88, -1.61], "N40": [-1.85, -0.5, -1.65], "N43": [1.4, -1.36, -1.62], "Ga46": [2.66, -2.56, -0.87], "N67": [-3.52, -0.99, 1.03], "Ga52": [-3.56, -0.97, -0.94], "N61": [2.64, -2.54, 1.08]}}, "change of HSE06's formation energy in a cell of twice the area, eV": 0.01, "higher_forms_without_the_electronic_search": {"r²SCAN": [{"eV_higher": 0.12, "net_spin_moment_mu_B": 0, "new_bonds_angstrom": {"Ga48–H264": 1.8, "Ga49–H264": 1.86, "Ga53–H264": 1.8}}, {"eV_higher": 0.2, "net_spin_moment_mu_B": 0, "new_bonds_angstrom": {"Ga49–H264": 1.83, "Ga50–H264": 1.76, "Ga54–H264": 1.9}}]}}], "agreement_of_the_functionals": {"formation_energies_of_one_sign": "3 of 3"}, "run_times": ["r²SCAN relaxation in our DFT code, 28 runs (263 to 264 atoms): 155 to 1,046 s each on 16 vCPUs (AMD EPYC, Intel Xeon, Intel Xeon 6975P-C).", "search of the defect's forms with the learned potential PET-MAD, 2 runs (264 atoms): 328 to 352 s each on 16 vCPUs (AMD EPYC).", "r²SCAN single point with a search for lower states in our DFT code, 4 runs (263 to 264 atoms): 182 to 479 s each on 32 vCPUs (AMD EPYC, Intel Xeon).", "r²SCAN rough single points on the proposed forms in our DFT code, 8 runs (264 atoms): 165 to 428 s each on 16 vCPUs (AMD EPYC, Intel Xeon).", "relaxations with a learned potential, and not DFT, 6 runs (264 atoms): 4 to 13 s each on one shared H100.", "r²SCAN single point with a search for lower states in our DFT code, 2 runs (264 atoms): 17 to 18 s each on one H100.", "HSE06 relaxation in our DFT code, 2 runs (263 to 526 atoms): 33 to 49 s each on one H200.", "HSE06 single point with a search for lower states in our DFT code (263 atoms): 1,140 s on 32 vCPUs (AMD EPYC).", "HSE06 relaxation in our DFT code, 6 runs (264 to 527 atoms): 22 to 115 s each on one H100.", "HSE06 single point with a search for lower states in our DFT code, 6 runs (264 atoms): 54 to 67 s each on one H100.", "HISS single point with a search for lower states in our DFT code, 3 runs (264 atoms): 70 to 80 s each on one H100.", "HISS single point with a search for lower states in our DFT code (263 atoms): 1,463 s on 32 vCPUs (AMD EPYC).", "TASK single point with a search for lower states in our DFT code, 3 runs (264 atoms): 18 to 19 s each on one H100.", "TASK single point with a search for lower states in our DFT code (263 atoms): 170 s on 32 vCPUs (AMD EPYC).", "r²SCAN relaxation in our DFT code (263 atoms): 15 s on one H100."]}